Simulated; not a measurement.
{"formula": "Cr2(PO4)Br", "space_group": "P2_1/c", "property": "Bader charges", "method": {"name": "r²SCAN+U (U = 1 eV on Cr), with Bader's analysis of the density", "program": "our DFT code", "known_error": "In our tests on over 100 crystals, our DFT code's and VASP's mean charges of an element differed by 0.01 e in the median, and by about 0.3 e at most, in perchlorates, where our DFT code's match a calculation with all the electrons."}, "notes": ["Sites are numbered by element in the order of the structure's list, and are given only where an element's atoms differ by 0.05 e or more.", "A Bader charge is not an oxidation state: in a salt it's usually smaller, and in an alloy it also counts how the atoms share the space.", "Our own script averages the atoms' charges, and gives any maximum of the density on a bond between two like atoms of a non-metal or metalloid to those atoms.", "The remaining notes are on the crystal's structure and ground state.", "In our tests on oxides, the gap in r²SCAN with a U missed measured ones by 0.5 eV on average, and was about as often too wide as too narrow.", "r²SCAN+U can choose the wrong magnetic order, or give one to a crystal that really has none."], "structure": {"cell": {"a": 6.405, "b": 11.63, "c": 6.228, "beta": 90.7}, "sites": [["Cr", "4e", 0.031, 0.103, 0.1529], ["Cr", "4e", 0.3569, 0.6125, 0.9952], ["P", "4e", 0.1435, 0.1284, 0.634], ["O", "4e", 0.0418, 0.6164, 0.0298], ["O", "4e", 0.0853, 0.0612, 0.8396], ["O", "4e", 0.189, 0.2519, 0.6813], ["O", "4e", 0.3346, 0.0665, 0.5311], ["Br", "4e", 0.3742, 0.6658, 0.5018]], "relaxed_in": "r²SCAN+U (U = 1 eV on Cr)", "starting_structure": "a calculated one from the Materials Project"}, "values": {"mean_charges_e": {"Cr": 1.48, "P": 3.89, "O": -1.54, "Br": -0.7}, "charges_of_unlike_sites_e": {"Cr1": 1.5, "Cr2": 1.45}, "mean_basin_volumes_Å3": {"Cr": 12.5, "P": 2.7, "O": 13.8, "Br": 33.2}}, "ground_state": {"method": "r²SCAN+U", "program": "our DFT code", "energy_above_hull_meV_per_atom": 12, "magnetic_order": "antiferromagnetic"}, "run_times": {"this_property": ["Our DFT code, r²SCAN+U single point with Bader charges (64 atoms, 48 k-points, spin-polarised): 4.4 min on 16 vCPUs (AMD EPYC)."]}}